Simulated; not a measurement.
{"series": "the step H in the O vacancy + H on a nearby anion → the vacancy + H₂, in a cell of charge +2, at the O vacancy of amorphous Al₂O₃ in a stack of amorphous Al₂O₃ on amorphous InGa₃Zn₂O₈, by its depth at interface 2, amorphous InGa₃Zn₂O₈ over amorphous Al₂O₃", "what_changes": "its depth, and with it the local bonds and strain, which differ from site to site", "about": "These values are gathered from the members' own records, and the series may have further members that aren't given here. A pair of members is compared in the methods that have both. The methods disagree on it if two put it in opposite orders, each by more than any stated margin, and it's otherwise too close to tell if one is within that margin. Signs are counted likewise. A percentage is null where the mean size is within the margin. Agreement between methods doesn't show that they're right.", "quantities": [{"quantity": "the barrier from the start, in eV", "methods_and_checks": ["Plane-wave PAW DFT, with waves that fade out about a cutoff of 510 eV and end at 561, the one k-point (¼, ¼, ¼) and 0.01 eV of Gaussian smearing. A learned potential proposed each route, and r²SCAN and HSE06 each relaxed its ends and its elastic band, unless a member's note says otherwise. The other hybrids are single points on HSE06's path, and the other functionals on r²SCAN's. Each member has its own lowest route, so the partner atoms can differ, as well as what the series changes. A route has a start and an end. Each is this route's own local minimum, with the reactants or the products side by side, and their lowest form can lie well under it. Against 10 measured activation energies of H₂'s reaction with dangling bonds and of the H's loss, with zero-point terms, HSE06 was 0.35 eV off on average (16% of their size). That missed our marks, but beat predicting no change between like cases. The others' mean misses were: HISS 0.36 eV (17%), r²SCAN 0.39 eV (18%). At the Si and Ge of a channel, its barriers counted from H₂ in the gas were on average 0.33 eV too low (21%), and its energies to free an H atom 0.48 eV too high (18%). Some of the measured barriers count from H₂ dissolved in the oxide, which could move that first error by 0.1 eV (6%) either way. Those are all in Si, SiGe, SiC or SiO₂, and no other material's, passivant's or step's energy was checked."], "members": [{"member": "at a depth of 0.4 Å (O214, which was bonded to two Al, one Ga and one In)", "note": "In HSE06 and r²SCAN the end's H₂ is stretched, so it is bound to the site and not free. In HSE06 and r²SCAN the program warned that an end may lie above its minimum, which would make the barrier from it too low. In HSE06 the end lies under 0.03 eV below the top, and so is hardly a minimum. In HSE06 the path from the end has to climb at least 1.28 eV out of a well past the top, which is more than its barrier. So no rate is given that way. In HSE06 the path passes a well of at least 1.28 eV, so it is more than one step, and only one of its tops was climbed. In HSE06 the path dips at least 0.98 eV under its start on that side of the top, so the barrier from that dip is higher. In r²SCAN the program warned that the band's barrier is doubtful. In r²SCAN no point of the path is higher than its end, which stands for the top. In r²SCAN the path from the end has to climb at least 1.19 eV out of a well past the top, which is more than its barrier. So no rate is given that way. In r²SCAN the path passes a well of at least 1.19 eV, so it is more than one step, and only one of its tops was climbed. In r²SCAN the path dips at least 0.89 eV under its start on that side of the top, so the barrier from that dip is higher. In r²SCAN another route's start, with the reactants placed otherwise, lies 0.95 eV under this one's, so the barrier from there is that much higher.", "HSE06": 0.58, "HISS": 0.56, "r²SCAN": 0.53}, {"member": "at a depth of 1.3 Å (O194, which was bonded to three Al)", "note": "In r²SCAN another route's start, with the reactants placed otherwise, lies 0.25 eV under this one's, so the barrier from there is that much higher. The two paths differ in whether Al177–O207 changes, so some of the functionals' spread may come from that.", "HSE06": 0.84, "HISS": 0.89, "r²SCAN": 0.74}, {"member": "at a depth of 1.9 Å (O73, which was bonded to two Al)", "HSE06": 1.11, "HISS": 1.19, "r²SCAN": 1.04}, {"member": "at a depth of 5.1 Å (O234, which was bonded to three Al)", "note": "In HSE06 the end's H₂ is stretched, so it is bound to the site and not free. In r²SCAN another route's start, with the reactants placed otherwise, lies 0.23 eV under this one's, so the barrier from there is that much higher. The two paths differ in whether O73–Al151 changes, so some of the functionals' spread may come from that.", "HSE06": 0.74, "HISS": 0.82, "r²SCAN": 0.67}], "agreement": {"margin": 0.05, "all methods": {"on_each_member's_sign": {"agree": 4, "disagree": 0}, "on_each_pair's_order": {"agree": 6, "disagree": 0}}, "HISS against HSE06": {"on_each_member's_sign": {"agree": 4, "disagree": 0}, "on_each_pair's_order": {"agree": 6, "disagree": 0}, "mean_difference": 0.0475, "mean_absolute_difference_as_percent_of_the_mean_size": 7.0, "mean_absolute_difference_in_changes_between_members_as_percent_of_their_mean_size": 19.5}, "r²SCAN against HSE06": {"on_each_member's_sign": {"agree": 4, "disagree": 0}, "on_each_pair's_order": {"agree": 6, "disagree": 0}, "mean_difference": -0.0725, "mean_absolute_difference_as_percent_of_the_mean_size": 8.9, "mean_absolute_difference_in_changes_between_members_as_percent_of_their_mean_size": 8.9}}}, {"quantity": "the reverse barrier, in eV", "methods_and_checks": ["Plane-wave PAW DFT, with waves that fade out about a cutoff of 510 eV and end at 561, the one k-point (¼, ¼, ¼) and 0.01 eV of Gaussian smearing. A learned potential proposed each route, and r²SCAN and HSE06 each relaxed its ends and its elastic band, unless a member's note says otherwise. The other hybrids are single points on HSE06's path, and the other functionals on r²SCAN's. Each member has its own lowest route, so the partner atoms can differ, as well as what the series changes. A route has a start and an end. Each is this route's own local minimum, with the reactants or the products side by side, and their lowest form can lie well under it. Against 10 measured activation energies of H₂'s reaction with dangling bonds and of the H's loss, with zero-point terms, HSE06 was 0.35 eV off on average (16% of their size). That missed our marks, but beat predicting no change between like cases. The others' mean misses were: HISS 0.36 eV (17%), r²SCAN 0.39 eV (18%). At the Si and Ge of a channel, its barriers counted from H₂ in the gas were on average 0.33 eV too low (21%), and its energies to free an H atom 0.48 eV too high (18%). Some of the measured barriers count from H₂ dissolved in the oxide, which could move that first error by 0.1 eV (6%) either way. Those are all in Si, SiGe, SiC or SiO₂, and no other material's, passivant's or step's energy was checked."], "members": [{"member": "at a depth of 0.4 Å (O214, which was bonded to two Al, one Ga and one In)", "note": "In HSE06 and r²SCAN the end's H₂ is stretched, so it is bound to the site and not free. In HSE06 and r²SCAN the program warned that an end may lie above its minimum, which would make the barrier from it too low. In HSE06 the end lies under 0.03 eV below the top, and so is hardly a minimum. In HSE06 the path from the end has to climb at least 1.28 eV out of a well past the top, which is more than its barrier. So no rate is given that way. In HSE06 the path passes a well of at least 1.28 eV, so it is more than one step, and only one of its tops was climbed. In HSE06 the path dips at least 0.98 eV under its start on that side of the top, so the barrier from that dip is higher. In r²SCAN the program warned that the band's barrier is doubtful. In r²SCAN no point of the path is higher than its end, which stands for the top. In r²SCAN the path from the end has to climb at least 1.19 eV out of a well past the top, which is more than its barrier. So no rate is given that way. In r²SCAN the path passes a well of at least 1.19 eV, so it is more than one step, and only one of its tops was climbed. In r²SCAN the path dips at least 0.89 eV under its start on that side of the top, so the barrier from that dip is higher. In r²SCAN another route's start, with the reactants placed otherwise, lies 0.95 eV under this one's, so the barrier from there is that much higher.", "HSE06": 0.0, "HISS": 0.01, "r²SCAN": 0.0}, {"member": "at a depth of 1.3 Å (O194, which was bonded to three Al)", "note": "In r²SCAN another route's start, with the reactants placed otherwise, lies 0.25 eV under this one's, so the barrier from there is that much higher. The two paths differ in whether Al177–O207 changes, so some of the functionals' spread may come from that.", "HSE06": 0.43, "HISS": 0.48, "r²SCAN": 0.41}, {"member": "at a depth of 1.9 Å (O73, which was bonded to two Al)", "HSE06": 0.57, "HISS": 0.61, "r²SCAN": 0.58}, {"member": "at a depth of 5.1 Å (O234, which was bonded to three Al)", "note": "In HSE06 the end's H₂ is stretched, so it is bound to the site and not free. In r²SCAN another route's start, with the reactants placed otherwise, lies 0.23 eV under this one's, so the barrier from there is that much higher. The two paths differ in whether O73–Al151 changes, so some of the functionals' spread may come from that.", "HSE06": 0.07, "HISS": 0.12, "r²SCAN": 0.02}], "agreement": {"margin": 0.05, "all methods": {"on_each_member's_sign": {"agree": 2, "disagree": 0, "too_close_to_tell": 2}, "on_each_pair's_order": {"agree": 5, "disagree": 0, "too_close_to_tell": 1}}, "HISS against HSE06": {"on_each_member's_sign": {"agree": 3, "disagree": 0, "too_close_to_tell": 1}, "on_each_pair's_order": {"agree": 6, "disagree": 0}, "mean_difference": 0.0375, "mean_absolute_difference_as_percent_of_the_mean_size": 14.0, "mean_absolute_difference_in_changes_between_members_as_percent_of_their_mean_size": 6.3}, "r²SCAN against HSE06": {"on_each_member's_sign": {"agree": 2, "disagree": 0, "too_close_to_tell": 2}, "on_each_pair's_order": {"agree": 5, "disagree": 0, "too_close_to_tell": 1}, "mean_difference": -0.015, "mean_absolute_difference_as_percent_of_the_mean_size": 7.5, "mean_absolute_difference_in_changes_between_members_as_percent_of_their_mean_size": 9.7}}}, {"quantity": "the reaction energy, in eV", "methods_and_checks": ["Plane-wave PAW DFT, with waves that fade out about a cutoff of 510 eV and end at 561, the one k-point (¼, ¼, ¼) and 0.01 eV of Gaussian smearing. A learned potential proposed each route, and r²SCAN and HSE06 each relaxed its ends and its elastic band, unless a member's note says otherwise. The other hybrids are single points on HSE06's path, and the other functionals on r²SCAN's. Each member has its own lowest route, so the partner atoms can differ, as well as what the series changes. A route has a start and an end. Each is this route's own local minimum, with the reactants or the products side by side, and their lowest form can lie well under it. Against 10 measured activation energies of H₂'s reaction with dangling bonds and of the H's loss, with zero-point terms, HSE06 was 0.35 eV off on average (16% of their size). That missed our marks, but beat predicting no change between like cases. The others' mean misses were: HISS 0.36 eV (17%), r²SCAN 0.39 eV (18%). At the Si and Ge of a channel, its barriers counted from H₂ in the gas were on average 0.33 eV too low (21%), and its energies to free an H atom 0.48 eV too high (18%). Some of the measured barriers count from H₂ dissolved in the oxide, which could move that first error by 0.1 eV (6%) either way. Those are all in Si, SiGe, SiC or SiO₂, and no other material's, passivant's or step's energy was checked."], "members": [{"member": "at a depth of 0.4 Å (O214, which was bonded to two Al, one Ga and one In)", "note": "In HSE06 and r²SCAN the end's H₂ is stretched, so it is bound to the site and not free. In HSE06 and r²SCAN the program warned that an end may lie above its minimum, which would make the barrier from it too low. In HSE06 the end lies under 0.03 eV below the top, and so is hardly a minimum. In HSE06 the path from the end has to climb at least 1.28 eV out of a well past the top, which is more than its barrier. So no rate is given that way. In HSE06 the path passes a well of at least 1.28 eV, so it is more than one step, and only one of its tops was climbed. In HSE06 the path dips at least 0.98 eV under its start on that side of the top, so the barrier from that dip is higher. In r²SCAN the program warned that the band's barrier is doubtful. In r²SCAN no point of the path is higher than its end, which stands for the top. In r²SCAN the path from the end has to climb at least 1.19 eV out of a well past the top, which is more than its barrier. So no rate is given that way. In r²SCAN the path passes a well of at least 1.19 eV, so it is more than one step, and only one of its tops was climbed. In r²SCAN the path dips at least 0.89 eV under its start on that side of the top, so the barrier from that dip is higher. In r²SCAN another route's start, with the reactants placed otherwise, lies 0.95 eV under this one's, so the barrier from there is that much higher.", "HSE06": 0.58, "HISS": 0.55, "r²SCAN": 0.53}, {"member": "at a depth of 1.3 Å (O194, which was bonded to three Al)", "note": "In r²SCAN another route's start, with the reactants placed otherwise, lies 0.25 eV under this one's, so the barrier from there is that much higher. The two paths differ in whether Al177–O207 changes, so some of the functionals' spread may come from that.", "HSE06": 0.41, "HISS": 0.41, "r²SCAN": 0.33}, {"member": "at a depth of 1.9 Å (O73, which was bonded to two Al)", "HSE06": 0.54, "HISS": 0.58, "r²SCAN": 0.45}, {"member": "at a depth of 5.1 Å (O234, which was bonded to three Al)", "note": "In HSE06 the end's H₂ is stretched, so it is bound to the site and not free. In r²SCAN another route's start, with the reactants placed otherwise, lies 0.23 eV under this one's, so the barrier from there is that much higher. The two paths differ in whether O73–Al151 changes, so some of the functionals' spread may come from that.", "HSE06": 0.68, "HISS": 0.71, "r²SCAN": 0.65}], "agreement": {"margin": 0.05, "all methods": {"on_each_member's_sign": {"agree": 4, "disagree": 0}, "on_each_pair's_order": {"agree": 5, "disagree": 0, "too_close_to_tell": 1}}, "HISS against HSE06": {"on_each_member's_sign": {"agree": 4, "disagree": 0}, "on_each_pair's_order": {"agree": 5, "disagree": 0, "too_close_to_tell": 1}, "mean_difference": 0.01, "mean_absolute_difference_as_percent_of_the_mean_size": 4.5, "mean_absolute_difference_in_changes_between_members_as_percent_of_their_mean_size": 28.2}, "r²SCAN against HSE06": {"on_each_member's_sign": {"agree": 4, "disagree": 0}, "on_each_pair's_order": {"agree": 5, "disagree": 0, "too_close_to_tell": 1}, "mean_difference": -0.0625, "mean_absolute_difference_as_percent_of_the_mean_size": 11.3, "mean_absolute_difference_in_changes_between_members_as_percent_of_their_mean_size": 24.7}}}]}